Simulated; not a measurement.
{"formula": "Cu2MnGeTe2S2", "space_group": "Fmm2", "property": "refractive index and optical absorption", "method": {"name": "r²SCAN by independent particles, moved to HSE06's gap, without excitons, local fields, phonons or spin–orbit coupling", "program": "dft", "known_error": "We have no test on magnets, and in our tests on 54 other crystals with direct gaps over 1.2 eV, it missed the refractive index measured below the gap by 3% on average."}, "notes": ["HSE06 can hold up moments and open a false gap in a compound that is really a metal, as many with one d electron or a mixed valence are.", "The onsets share the error of HSE06's gap. In our tests on 44 magnetic insulators of 3d metals, HSE06 missed the measured gap, mostly an edge of absorption, by 0.7 eV on average, and was usually too wide.", "The remaining notes are on the crystal's structure and ground state.", "r²SCAN can choose the wrong magnetic order, or give one to a crystal that really has none."], "caution": "Some of these results are doubtful; see the notes after them.", "structure": {"cell": {"a": 8.095, "b": 8.122, "c": 11.183}, "sites": [["Cu", "8b", 0.25, 0.25, 0], ["Mn", "4a", 0, 0, 0.1909], ["Ge", "4a", 0, 0, 0.7198], ["Te", "8c", 0, 0.246, 0.3574], ["S", "8d", 0.2284, 0, 0.5955]], "relaxed_in": "r²SCAN", "starting_structure": "a calculated one from the Open Quantum Materials Database"}, "values": {"refractive_index_at_long_wavelengths": 3.16, "electronic_permittivity": 9.99, "refractive_index_at_589_nm": 3.26, "refractive_index_at_589_nm_by_polarisation": {"along a": 2.96, "along b": 3.39, "along c": 3.44}, "birefringence_at_long_wavelengths": 0.242, "birefringence_at_589_nm": 0.534, "abbe_number": null, "onset_of_direct_absorption_at_1_per_μm_eV": 1.22, "onset_above_band_gap_eV": 0.24, "onset_of_direct_absorption_at_10_per_μm_eV": 1.59, "direct_absorption_at_589_nm_per_μm": 20, "efficiency_of_an_ideal_solar_cell_0.5_μm_thick_by_direct_absorption_percent": 25.9}, "ground_state": {"method": "r²SCAN", "program": "dft", "energy_above_hull_meV_per_atom": 84, "magnetic_order": "antiferromagnetic"}, "notes_on_the_results": {"notes": ["Every transition is moved up by 0.51 eV, which makes the least direct gap 0.98 eV, as in HSE06. That is also its band gap.", "The transition across r²SCAN's least direct gap is forbidden or nearly so: its Kane energy 2|p|²/m is under 0.01 eV. The first transition at that point whose mean Kane energy is 1 eV or more lies 2.74 eV higher.", "Some polarisation reaches 1 per μm at 1.08 eV, and at 1.28 eV all of them do, a spread of 0.20 eV. By axis, it is first reached at 1.08 eV along a, 1.28 eV along b and 1.22 eV along c.", "Up to 8 eV, the mean ε₂, smoothed by 0.1 eV, has peaks of 6.0 at 2.0 eV, 8.3 at 3.0 eV and 8.7 at 5.9 eV.", "Light of 589 nm lies above the direct gap, so the index there is the real part of a complex one, which we haven't tested and which can change fast with the wavelength. The mean index doesn't rise from 656 nm to 486, where it is 3.47 and 3.31, so it has no Abbe number.", "Sunlight (AM1.5G) offers 49.6 mA/cm² above the band gap of 0.98 eV, of which a film 500 nm thick on a mirror, with no reflection at its front, absorbs 41.2. With only the radiative loss of a perfect absorber with that gap, a film's efficiency would be 25.9%. That is as uncertain as the absorption near the edge.", "The shift exceeds the gap that it corrects, so the strength of the absorption near the edge is uncertain. Where that absorption is strong, the index is uncertain too, even at long wavelengths. In a magnet one shift for all transitions is crude, and those within an ion's own shell, which colour many such crystals, are missing. If p, d or f levels of Te form a band edge, spin–orbit coupling mixes them, which can brighten a weak or forbidden transition, though not one that parity forbids, and can shrink the spread between polarisations.", "The order of its spins splits polarisations that the given structure makes alike, so the spread of the onsets is unsure, and the birefringence may owe something to that order.", "The remaining notes are on the crystal's structure and ground state.", "Without a U, the gap in r²SCAN of a compound with moments on an open d shell can be several times too narrow."]}, "run_times": {"this_property": ["HSE06 single point with band energies, 2 runs (16 atoms, 24 k-points, bands at 6 k-points, spin-polarised): 84 to 90 s each on 16 vCPUs (AMD EPYC).", "PBEsol+U single point, 2 runs (16 atoms, 12 k-points, spin-polarised): 11 s each on 4 vCPUs (AMD EPYC).", "PBEsol+U search for the lowest filling of the orbitals (16 atoms, 12 k-points, spin-polarised, light settings): 15 s on 4 vCPUs (AMD EPYC).", "r²SCAN single point with independent-particle optics (16 atoms, 128 k-points, 64-point k-mesh for the optics, 190 bands, k·p interpolation between the k-points, spin-polarised): 2.7 min on 16 vCPUs (AMD EPYC).", "r²SCAN single point with independent-particle optics (16 atoms, 128 k-points, 1 k-point for the optics, 31 empty bands, spin-polarised): 3.0 min on 16 vCPUs (AMD EPYC).", "Together these used 2.3 vCPU-hours."]}}